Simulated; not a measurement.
{"formula": "Ca2Fe2Si5O14(OH)", "space_group": "P-1", "property": "magnetic ground state among collinear orders", "method": {"name": "r²SCAN+U (U = 2.5 eV on Fe)", "program": "dft", "known_error": "On oxides and halides with a U in our tests, it told rightly whether a magnet has a net moment or is an antiferromagnet in 158 of 184, missed measured ordered moments by 0.3 μB on average, and gave an order to 10 of 11 that really have none. Its competing phases and elements may have used any of our builds. Put on one zero, their energies agreed within 0.13 meV per atom in nine of ten, but about one magnetic run in fifty ended in another state."}, "notes": ["The moments are spins alone, and a site's is that within a sphere whose radius is about 0.4 of its atom's shortest bond.", "A label such as Fe1 counts that element's sites, in the structure's order.", "In our tests on oxides, the gap in r²SCAN with a U missed measured ones by 0.5 eV on average, and was about as often too wide as too narrow."], "caution": "Some of these results are doubtful; see the notes after them.", "structure": {"cell": {"a": 6.716, "b": 7.475, "c": 11.619, "alpha": 104.12, "beta": 91.69, "gamma": 93.82}, "sites": [["Ca", "2i", 0.1414, 0.2806, 0.4421], ["Ca", "2i", 0.3008, 0.7387, 0.022], ["Fe", "2i", 0.0588, 0.0952, 0.1438], ["Fe", "2i", 0.1842, 0.5467, 0.7355], ["H", "2i", 0.4772, 0.3865, 0.5951], ["Si", "2i", 0.1063, 0.8272, 0.3352], ["Si", "2i", 0.211, 0.3063, 0.9464], ["Si", "2i", 0.3106, 0.4877, 0.2144], ["Si", "2i", 0.341, 0.7875, 0.553], ["Si", "2i", 0.4256, 0.9605, 0.8142], ["O", "2i", 0.0281, 0.1794, 0.9776], ["O", "2i", 0.0564, 0.0105, 0.2971], ["O", "2i", 0.082, 0.3041, 0.6423], ["O", "2i", 0.1251, 0.3731, 0.2564], ["O", "2i", 0.1571, 0.4691, 0.8854], ["O", "2i", 0.1833, 0.6298, 0.5793], ["O", "2i", 0.2263, 0.8955, 0.467], ["O", "2i", 0.2488, 0.8163, 0.8395], ["O", "2i", 0.2502, 0.7045, 0.2366], ["O", "2i", 0.3395, 0.4261, 0.0696], ["O", "2i", 0.3643, 0.0483, 0.1201], ["O", "2i", 0.3727, 0.1775, 0.8711], ["O", "2i", 0.4352, 0.9332, 0.6713], ["O", "2i", 0.4655, 0.3026, 0.5124], ["O", "2i", 0.4786, 0.5204, 0.7192]], "relaxed_in": "r²SCAN+U (U = 2.5 eV on Fe)", "starting_structure": "a calculated one from the Materials Project"}, "values": {"magnetic_order": "antiferromagnetic", "kind_of_order_is_decided_in_this_method": true, "net_moment_μB_per_formula_unit": 0.0, "site_moments_μB": {"Fe1": [3.45, -3.45], "Fe2": [4.01, -4.01], "O1": [0.04, -0.04], "O2": [0.03, -0.03], "O3": [0.1, -0.1], "O4": [0.07, -0.07], "O5": [0.08, -0.08], "O6": [0.07, -0.07], "O8": [0.08, -0.08], "O15": [0.08, -0.08]}, "list_of_orders": [{"order": "the ground state's order (spins opposed in none of the Fe1–Fe2 pairs at 3.27 Å, none of the Fe1–Fe1 pairs at 3.35 Å, all of the Fe1–Fe2 pairs at 5.48 Å and none of the Fe2–Fe2 pairs at 5.80 Å)", "energy_meV_per_magnetic_atom": -3.9}, {"order": "spins opposed in none of the Fe1–Fe2 pairs at 3.27 Å, none of the Fe1–Fe1 pairs at 3.35 Å, all of the Fe1–Fe2 pairs at 5.48 Å and all of the Fe2–Fe2 pairs at 5.80 Å", "energy_meV_per_magnetic_atom": -3.8}, {"order": "spins opposed in none of the Fe1–Fe2 pairs at 3.27 Å, all of the Fe1–Fe1 pairs at 3.35 Å, all of the Fe1–Fe2 pairs at 5.48 Å and none of the Fe2–Fe2 pairs at 5.80 Å", "energy_meV_per_magnetic_atom": -2.8}, {"order": "spins opposed in all of the Fe1–Fe2 pairs at 3.27 Å, none of the Fe1–Fe1 pairs at 3.35 Å, all of the Fe1–Fe2 pairs at 5.48 Å and none of the Fe2–Fe2 pairs at 5.80 Å", "energy_meV_per_magnetic_atom": -0.8}, {"order": "parallel spins", "energy_meV_per_magnetic_atom": 0}]}, "ground_state": {"method": "r²SCAN+U", "program": "dft", "energy_above_hull_meV_per_atom": 1}, "notes_on_the_results": {"notes": ["By their coarse meshes of k-points, the list's energies can be several meV off.", "Spins are parallel out to 3.35 Å, and opposed in all of the Fe1–Fe2 pairs at 5.48 Å and in all at 5.56 Å. The spins form alternating (1 1 −1) layers, 4.7 Å apart.", "This is the lowest state found from 34 collinear starts. The list's distances and energies, per Fe, are from rougher runs with fewer k-points, on the structure relaxed from parallel spins. With the full k-points, and relaxed only where that promised a gain, this state lies 3.9 meV per Fe below parallel spins. Relaxing this order promised next to no gain, so its structure is the one to which the parallel start relaxed. The list leaves out further states, from −2.8 up.", "The electrons with a U may settle in several states, and this is the lowest that a search found in this cell."]}}